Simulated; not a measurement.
{"material": "amorphous Ti₀.₈Ca₀.₂O₁.₈ on Si", "family": "amorphous insulators on silicon, germanium and other cubic channels", "design": {"channel": "Si", "host": "Ti", "guest": "Ca", "share": 0.2, "nitrogen": 0}, "what": "one periodic stack of amorphous Ti₀.₈Ca₀.₂O₁.₈ and Si(001), with two interfaces", "formula": "Ca8Ti32O88Si88", "method": "A stack is periodic, with two abrupt interfaces on Si(001), and has no native oxide, interlayer, hydrogen or fixed charge. The insulator has just enough extra anions to take the electrons of the faces' cut bonds. The insulator was melted and quenched between the faces by the learned potential PET-MAD, with every mass set to 25 u, under restraints that keep the channel whole, its back bonds free of anions, the anions apart and the film unpolarised. Then r²SCAN relaxed it for up to about eight steps at one k-point, with the channel's inner planes held, and lined up the two sides by the potentials at their atoms. The insulator's edges are medians over 6 cells of the glass alone, which PET-MAD quenched and r²SCAN relaxed. They are from PBE0 with 1/ε∞ of exact exchange, in one snapshot of PET-MAD's zero-point and 300 K vibrations. The channel's edges are HSE06's at r²SCAN's lattice, with the valence edge raised as spin–orbit coupling raises r²SCAN's. The code is our DFT code, but for the channel's lattice and spin–orbit shift and the glass's ε∞, which are VASP's.", "check_against_measurements": {"summary": "This method failed its check, against internal photoemission from one group on 12 channels and photoemission from seven groups on silicon. Between channels, a change in the insulator's conduction edge over the channel's valence edge was 0.68 eV off (root mean square), where 0.5 was allowed and predicting no change gives 0.70. A change of insulator was 0.69 eV off for electrons, against 0.64, and 0.87 for holes, against 0.92. Without silica, both were about twice as far off as predicting no change. Against internal photoemission, the conduction edges of insulators other than silica lay 0.5 eV too low on silicon, on average, and 0.5 eV too high on germanium. Barriers for holes were 0.7 eV too high on average, and Al₂O₃'s and HfO₂'s on silicon 0.9 to 2.3 eV too high. Nine of the alloy channels weren't compared, SiGe among them. The channel's gap, which the barrier for electrons subtracts, is unchecked, as are the density, the permittivity and the bonds.", "properties": {}}, "caveats": ["The potential feels no long-range field, and it sets where the ions near the interface end up, and so the interface's dipole. Melting eight pairs again in r²SCAN moved their mean barriers by up to 0.7 eV, and the standard errors leave that out.", "A stack has a gap if r²SCAN gives it over 0.3 eV at its one k-point. The others are averaged in, and the mean is unsound if they are the majority.", "By our own rule, a cell is partly crystallised if its cations' strongest Bragg peak is over half a perfect crystal's. Glassy ones have 0.15 to 0.4 of it, and some lie between.", "The hybrid's gaps of these glasses can miss those of real films by about 2 eV either way. Silica's is 9.9 eV against a measured 8.9 (Afanas'ev and Stesmans, 2000)."], "against_photoemission": "This very pair wasn't compared. In the check's TiO₂ on Si, the barrier for holes is 1.13 eV above one group's measured value. This design may miss by another amount.", "this_stack": {"electron_barrier_ev": -0.019, "hole_barrier_ev": 3.826, "r2scan_gap_at_one_k_point_ev": 0.163}, "mean_of_all_stacks": {"electron_barrier_ev": 0.418, "hole_barrier_ev": 3.389, "percent_with_a_gap": 70.0}, "partly_crystallised": false, "strongest_bragg_peak_of_the_cations": 0.211, "mean_atom_of_the_channel_faces": {"bonds_to_insulator_anions": 2.062, "bonds_to_insulator_cations": 0.0, "bonds_along_the_face": 0.0, "share_with_under_four_bonds": 0.0}, "largest_force_left_ev_angstrom": 0.047, "quench_ps": 14.4, "structure_from_learned_potential": {"lattice_angstrom": [[10.88, 0.0, 0.0], [0.0, 10.88, 0.0], [0.0, 0.0, 29.889]], "sites_fractional": [["Si", 0.0206, 0.0097, 0.4547], ["Si", 0.2308, 0.2152, 0.4617], ["Si", 0.0385, 0.5128, 0.4626], ["Si", 0.2361, 0.7262, 0.4471], ["Si", 0.5234, 0.0164, 0.4604], ["Si", 0.7334, 0.2263, 0.4608], ["Si", 0.5181, 0.5046, 0.4487], ["Si", 0.7248, 0.7145, 0.4502], ["Si", 0.131, 0.367, 0.4143], ["Si", 0.3773, 0.119, 0.4135], ["Si", 0.124, 0.8718, 0.4069], ["Si", 0.3763, 0.6152, 0.405], ["Si", 0.6319, 0.3613, 0.4088], ["Si", 0.8735, 0.1209, 0.4127], ["Si", 0.6244, 0.8735, 0.4113], ["Si", 0.8838, 0.6113, 0.4129], ["Si", 0.9983, 0.2492, 0.3668], ["Si", 0.2526, 0.9995, 0.3645], ["Si", 0.995, 0.7458, 0.3644], ["Si", 0.246, 0.4913, 0.3636], ["Si", 0.4962, 0.2463, 0.3649], ["Si", 0.7507, 0.9982, 0.3653], ["Si", 0.4993, 0.7516, 0.3638], ["Si", 0.7532, 0.495, 0.365], ["Si", 0.125, 0.125, 0.3185], ["Si", 0.375, 0.375, 0.3185], ["Si", 0.125, 0.625, 0.3185], ["Si", 0.375, 0.875, 0.3185], ["Si", 0.625, 0.125, 0.3185], ["Si", 0.875, 0.375, 0.3185], ["Si", 0.625, 0.625, 0.3185], ["Si", 0.875, 0.875, 0.3185], ["Si", 0.0, 0.0, 0.273], ["Si", 0.25, 0.25, 0.273], ["Si", 0.0, 0.5, 0.273], ["Si", 0.25, 0.75, 0.273], ["Si", 0.5, 0.0, 0.273], ["Si", 0.75, 0.25, 0.273], ["Si", 0.5, 0.5, 0.273], ["Si", 0.75, 0.75, 0.273], ["Si", 0.125, 0.375, 0.2275], ["Si", 0.375, 0.125, 0.2275], ["Si", 0.125, 0.875, 0.2275], ["Si", 0.375, 0.625, 0.2275], ["Si", 0.625, 0.375, 0.2275], ["Si", 0.875, 0.125, 0.2275], ["Si", 0.625, 0.875, 0.2275], ["Si", 0.875, 0.625, 0.2275], ["Si", 0.0, 0.25, 0.182], ["Si", 0.25, 0.0, 0.182], ["Si", 0.0, 0.75, 0.182], ["Si", 0.25, 0.5, 0.182], ["Si", 0.5, 0.25, 0.182], ["Si", 0.75, 0.0, 0.182], ["Si", 0.5, 0.75, 0.182], ["Si", 0.75, 0.5, 0.182], ["Si", 0.125, 0.125, 0.1365], ["Si", 0.375, 0.375, 0.1365], ["Si", 0.125, 0.625, 0.1365], ["Si", 0.375, 0.875, 0.1365], ["Si", 0.625, 0.125, 0.1365], ["Si", 0.875, 0.375, 0.1365], ["Si", 0.625, 0.625, 0.1365], ["Si", 0.875, 0.875, 0.1365], ["Si", 0.9961, 0.0091, 0.0927], ["Si", 0.2463, 0.2525, 0.0881], ["Si", 0.0005, 0.5014, 0.089], ["Si", 0.2481, 0.7491, 0.0915], ["Si", 0.502, 0.0013, 0.0901], ["Si", 0.7459, 0.2542, 0.0889], ["Si", 0.5, 0.5043, 0.0891], ["Si", 0.7449, 0.7491, 0.0906], ["Si", 0.122, 0.3807, 0.0392], ["Si", 0.3808, 0.1292, 0.044], ["Si", 0.1185, 0.8808, 0.0505], ["Si", 0.38, 0.6374, 0.0448], ["Si", 0.6293, 0.3856, 0.0407], ["Si", 0.8781, 0.1327, 0.0444], ["Si", 0.6221, 0.872, 0.0434], ["Si", 0.8693, 0.6257, 0.0447], ["Si", 0.97, 0.2773, 0.993], ["Si", 0.2624, 0.9808, 0.0059], ["Si", 0.9748, 0.7786, 0.0058], ["Si", 0.2761, 0.494, 0.9982], ["Si", 0.4818, 0.2804, 0.9974], ["Si", 0.7742, 0.984, 0.0025], ["Si", 0.4781, 0.796, 0.9854], ["Si", 0.7706, 0.4951, 0.991], ["O", 0.852, 0.5797, 0.5757], ["O", 0.6841, 0.5268, 0.8098], ["O", 0.517, 0.6997, 0.8667], ["Ti", 0.4157, 0.2852, 0.8956], ["O", 0.5135, 0.2345, 0.5711], ["O", 0.57, 0.5438, 0.6401], ["O", 0.1817, 0.408, 0.6822], ["O", 0.1203, 0.1154, 0.4717], ["O", 0.3894, 0.2642, 0.8297], ["O", 0.1275, 0.7983, 0.8051], ["O", 0.5271, 0.0735, 0.7807], ["O", 0.6228, 0.3206, 0.7546], ["Ti", 0.1911, 0.8639, 0.8573], ["O", 0.3042, 0.7897, 0.4885], ["O", 0.2614, 0.4351, 0.779], ["O", 0.7723, 0.7536, 0.4998], ["O", 0.1879, 0.9402, 0.5446], ["O", 0.4387, 0.4547, 0.885], ["Ti", 0.7374, 0.8597, 0.636], ["O", 0.8973, 0.3581, 0.7394], ["O", 0.1418, 0.625, 0.4707], ["Ti", 0.4407, 0.9271, 0.6466], ["O", 0.3678, 0.9057, 0.837], ["O", 0.0649, 0.7453, 0.5778], ["O", 0.9236, 0.0995, 0.7779], ["O", 0.4832, 0.7586, 0.6519], ["O", 0.2612, 0.2549, 0.9108], ["Ti", 0.9998, 0.6743, 0.8404], ["Ti", 0.895, 0.016, 0.7265], ["Ti", 0.912, 0.1252, 0.6296], ["O", 0.2987, 0.8696, 0.6759], ["O", 0.606, 0.5873, 0.5527], ["O", 0.4782, 0.6665, 0.9548], ["O", 0.1194, 0.2366, 0.7443], ["Ti", 0.6108, 0.1659, 0.6146], ["Ti", 0.1435, 0.1377, 0.9182], ["O", 0.244, 0.5441, 0.9469], ["Ca", 0.2073, 0.1173, 0.5861], ["O", 0.8667, 0.784, 0.7568], ["O", 0.4794, 0.0242, 0.7001], ["Ca", 0.2396, 0.0176, 0.7239], ["O", 0.2154, 0.152, 0.6625], ["O", 0.8687, 0.3828, 0.9772], ["Ti", 0.7467, 0.6857, 0.7858], ["O", 0.6518, 0.8203, 0.6981], ["Ti", 0.2287, 0.2667, 0.792], ["O", 0.0068, 0.0343, 0.5907], ["O", 0.3458, 0.8678, 0.9865], ["Ti", 0.3456, 0.8766, 0.5391], ["O", 0.7752, 0.1985, 0.605], ["Ti", 0.4123, 0.3405, 0.5394], ["O", 0.1594, 0.5818, 0.8489], ["O", 0.7923, 0.2901, 0.5031], ["Ti", 0.1212, 0.6427, 0.9184], ["Ti", 0.0216, 0.8975, 0.5553], ["O", 0.0263, 0.4641, 0.513], ["Ti", 0.4131, 0.0814, 0.8237], ["O", 0.6825, 0.9519, 0.8786], ["Ti", 0.5281, 0.1938, 0.7262], ["O", 0.6269, 0.1213, 0.4729], ["O", 0.5194, 0.2412, 0.9461], ["Ti", 0.4546, 0.7774, 0.8121], ["O", 0.8546, 0.8242, 0.5859], ["O", 0.9815, 0.5698, 0.8934], ["O", 0.6226, 0.7893, 0.587], ["Ca", 0.404, 0.4167, 0.6636], ["O", 0.2832, 0.2471, 0.513], ["O", 0.2038, 0.667, 0.7288], ["Ti", 0.025, 0.7552, 0.7384], ["Ti", 0.103, 0.2559, 0.6801], ["O", 0.096, 0.278, 0.8269], ["Ca", 0.6929, 0.7556, 0.9064], ["O", 0.459, 0.4379, 0.4927], ["O", 0.7799, 0.6966, 0.6491], ["O", 0.7313, 0.5588, 0.9442], ["O", 0.827, 0.6881, 0.8418], ["O", 0.374, 0.9809, 0.5958], ["Ti", 0.7376, 0.6928, 0.5543], ["O", 0.6103, 0.9992, 0.6266], ["O", 0.3656, 0.6412, 0.8034], ["Ti", 0.5079, 0.659, 0.5949], ["O", 0.9703, 0.9344, 0.4985], ["Ti", 0.9425, 0.6727, 0.6165], ["O", 0.7159, 0.0636, 0.9619], ["O", 0.847, 0.9698, 0.6587], ["O", 0.2735, 0.7381, 0.8963], ["O", 0.4727, 0.1093, 0.8822], ["O", 0.5602, 0.2433, 0.6652], ["Ti", 0.757, 0.4118, 0.7675], ["Ca", 0.1903, 0.5837, 0.5562], ["Ti", 0.5993, 0.025, 0.918], ["O", 0.723, 0.0262, 0.7342], ["O", 0.3685, 0.7235, 0.5681], ["O", 0.053, 0.7887, 0.8846], ["O", 0.0202, 0.607, 0.7804], ["Ca", 0.4729, 0.4508, 0.798], ["O", 0.8366, 0.3368, 0.8184], ["Ca", 0.8912, 0.3748, 0.5595], ["O", 0.6168, 0.6132, 0.46], ["Ti", 0.6274, 0.639, 0.687], ["O", 0.4804, 0.6003, 0.7185], ["O", 0.0102, 0.6879, 0.6804], ["Ti", 0.2021, 0.5852, 0.7914], ["Ti", 0.5892, 0.9282, 0.7397], ["O", 0.0125, 0.2154, 0.9453], ["O", 0.5503, 0.8805, 0.9465], ["O", 0.9546, 0.1465, 0.6909], ["Ti", 0.3585, 0.7224, 0.7028], ["O", 0.0176, 0.2597, 0.6218], ["O", 0.2966, 0.6095, 0.6524], ["Ti", 0.1466, 0.5682, 0.6707], ["O", 0.0598, 0.5413, 0.6179], ["O", 0.1964, 0.0486, 0.9638], ["Ca", 0.804, 0.4699, 0.8787], ["O", 0.1501, 0.0198, 0.8738], ["O", 0.345, 0.4342, 0.5805], ["Ti", 0.4049, 0.622, 0.903], ["O", 0.0443, 0.9196, 0.7253], ["O", 0.2695, 0.0946, 0.7925], ["O", 0.4219, 0.8304, 0.7505], ["O", 0.6233, 0.8005, 0.7902], ["O", 0.871, 0.8743, 0.9832], ["O", 0.4626, 0.966, 0.5066], ["O", 0.3895, 0.2648, 0.7317], ["Ti", 0.9638, 0.2595, 0.7854], ["O", 0.0567, 0.707, 0.9685], ["O", 0.3758, 0.3846, 0.9875], ["O", 0.7324, 0.5757, 0.7316]]}, "structure_after_r2scan": {"lattice_angstrom": [[10.88, 0.0, 0.0], [0.0, 10.88, 0.0], [0.0, 0.0, 29.889]], "sites_fractional": [["Si", 0.0199, 0.0128, 0.4538], ["Si", 0.229, 0.2169, 0.4603], ["Si", 0.0369, 0.5156, 0.4619], ["Si", 0.2337, 0.7293, 0.4468], ["Si", 0.523, 0.0199, 0.4596], ["Si", 0.7309, 0.2292, 0.4597], ["Si", 0.5168, 0.5092, 0.449], ["Si", 0.7235, 0.7167, 0.45], ["Si", 0.1298, 0.3695, 0.4143], ["Si", 0.3764, 0.1202, 0.4134], ["Si", 0.1224, 0.8741, 0.4067], ["Si", 0.3755, 0.6186, 0.4055], ["Si", 0.6287, 0.3646, 0.4093], ["Si", 0.872, 0.1231, 0.4127], ["Si", 0.6235, 0.8752, 0.4115], ["Si", 0.8824, 0.6137, 0.4133], ["Si", 0.9986, 0.2495, 0.3664], ["Si", 0.2526, 0.9999, 0.3642], ["Si", 0.9949, 0.7459, 0.3642], ["Si", 0.2467, 0.4929, 0.3637], ["Si", 0.4963, 0.2474, 0.3647], ["Si", 0.7506, 0.9987, 0.365], ["Si", 0.4998, 0.7523, 0.3637], ["Si", 0.7526, 0.4958, 0.365], ["Si", 0.125, 0.125, 0.3185], ["Si", 0.375, 0.375, 0.3185], ["Si", 0.125, 0.625, 0.3185], ["Si", 0.375, 0.875, 0.3185], ["Si", 0.625, 0.125, 0.3185], ["Si", 0.875, 0.375, 0.3185], ["Si", 0.625, 0.625, 0.3185], ["Si", 0.875, 0.875, 0.3185], ["Si", 0.0, 0.0, 0.273], ["Si", 0.25, 0.25, 0.273], ["Si", 0.0, 0.5, 0.273], ["Si", 0.25, 0.75, 0.273], ["Si", 0.5, 0.0, 0.273], ["Si", 0.75, 0.25, 0.273], ["Si", 0.5, 0.5, 0.273], ["Si", 0.75, 0.75, 0.273], ["Si", 0.125, 0.375, 0.2275], ["Si", 0.375, 0.125, 0.2275], ["Si", 0.125, 0.875, 0.2275], ["Si", 0.375, 0.625, 0.2275], ["Si", 0.625, 0.375, 0.2275], ["Si", 0.875, 0.125, 0.2275], ["Si", 0.625, 0.875, 0.2275], ["Si", 0.875, 0.625, 0.2275], ["Si", 0.0, 0.25, 0.182], ["Si", 0.25, 0.0, 0.182], ["Si", 0.0, 0.75, 0.182], ["Si", 0.25, 0.5, 0.182], ["Si", 0.5, 0.25, 0.182], ["Si", 0.75, 0.0, 0.182], ["Si", 0.5, 0.75, 0.182], ["Si", 0.75, 0.5, 0.182], ["Si", 0.125, 0.125, 0.1365], ["Si", 0.375, 0.375, 0.1365], ["Si", 0.125, 0.625, 0.1365], ["Si", 0.375, 0.875, 0.1365], ["Si", 0.625, 0.125, 0.1365], ["Si", 0.875, 0.375, 0.1365], ["Si", 0.625, 0.625, 0.1365], ["Si", 0.875, 0.875, 0.1365], ["Si", 0.9959, 0.009, 0.0931], ["Si", 0.2465, 0.2529, 0.0886], ["Si", 0.0005, 0.5011, 0.0895], ["Si", 0.2485, 0.7489, 0.0917], ["Si", 0.5029, 0.001, 0.0904], ["Si", 0.7465, 0.2539, 0.0893], ["Si", 0.4995, 0.5045, 0.0893], ["Si", 0.7453, 0.7496, 0.0908], ["Si", 0.1234, 0.3819, 0.0395], ["Si", 0.3814, 0.1299, 0.0447], ["Si", 0.1187, 0.8814, 0.0512], ["Si", 0.3815, 0.6396, 0.0441], ["Si", 0.6299, 0.386, 0.0413], ["Si", 0.879, 0.1329, 0.0448], ["Si", 0.6259, 0.875, 0.0436], ["Si", 0.8701, 0.6259, 0.0454], ["Si", 0.9719, 0.2775, 0.9952], ["Si", 0.2645, 0.9804, 0.0078], ["Si", 0.9758, 0.7788, 0.0068], ["Si", 0.2776, 0.4951, 0.9996], ["Si", 0.4815, 0.2817, 0.9989], ["Si", 0.7765, 0.9853, 0.0027], ["Si", 0.4785, 0.7933, 0.9907], ["Si", 0.7721, 0.4939, 0.9926], ["O", 0.8504, 0.589, 0.5764], ["O", 0.6843, 0.5337, 0.8103], ["O", 0.5171, 0.7023, 0.8665], ["Ti", 0.4166, 0.2877, 0.8975], ["O", 0.5102, 0.242, 0.5711], ["O", 0.5645, 0.5547, 0.6411], ["O", 0.18, 0.4197, 0.6825], ["O", 0.1187, 0.1179, 0.4722], ["O", 0.3894, 0.2711, 0.8301], ["O", 0.1274, 0.8075, 0.8065], ["O", 0.527, 0.0835, 0.7803], ["O", 0.6206, 0.3298, 0.7545], ["Ti", 0.1932, 0.8705, 0.8584], ["O", 0.2982, 0.7947, 0.4892], ["O", 0.2644, 0.4446, 0.7796], ["O", 0.7703, 0.7594, 0.5], ["O", 0.1848, 0.948, 0.5449], ["O", 0.4419, 0.458, 0.8859], ["Ti", 0.7361, 0.8696, 0.6359], ["O", 0.8977, 0.3699, 0.7378], ["O", 0.1406, 0.628, 0.4711], ["Ti", 0.4367, 0.9385, 0.6464], ["O", 0.3694, 0.914, 0.8381], ["O", 0.0609, 0.7516, 0.5766], ["O", 0.9234, 0.1129, 0.7767], ["O", 0.4792, 0.7704, 0.6527], ["O", 0.2619, 0.2572, 0.9121], ["Ti", 0.0009, 0.6814, 0.8425], ["Ti", 0.8953, 0.0263, 0.7258], ["Ti", 0.9106, 0.1347, 0.6289], ["O", 0.2965, 0.8831, 0.6775], ["O", 0.6038, 0.5972, 0.5538], ["O", 0.4872, 0.6693, 0.955], ["O", 0.1218, 0.2444, 0.7425], ["Ti", 0.6086, 0.1755, 0.6141], ["Ti", 0.145, 0.1386, 0.9204], ["O", 0.2498, 0.5487, 0.9472], ["Ca", 0.2026, 0.1296, 0.583], ["O", 0.8656, 0.7881, 0.7573], ["O", 0.4802, 0.0342, 0.7001], ["Ca", 0.2336, 0.0353, 0.7233], ["O", 0.2168, 0.1671, 0.66], ["O", 0.8708, 0.3821, 0.9789], ["Ti", 0.746, 0.6925, 0.7874], ["O", 0.6508, 0.8319, 0.6976], ["Ti", 0.2299, 0.275, 0.7907], ["O", 0.004, 0.0441, 0.5902], ["O", 0.345, 0.8656, 0.989], ["Ti", 0.3437, 0.8826, 0.5379], ["O", 0.7724, 0.2106, 0.6059], ["Ti", 0.4071, 0.3455, 0.5388], ["O", 0.1618, 0.5898, 0.8499], ["O", 0.7878, 0.2938, 0.5026], ["Ti", 0.1256, 0.6473, 0.9192], ["Ti", 0.0209, 0.905, 0.5544], ["O", 0.0243, 0.4691, 0.5131], ["Ti", 0.4137, 0.0918, 0.8238], ["O", 0.6756, 0.9448, 0.8797], ["Ti", 0.5246, 0.2025, 0.7257], ["O", 0.6248, 0.1248, 0.4734], ["O", 0.5193, 0.2432, 0.9472], ["Ti", 0.4573, 0.784, 0.8149], ["O", 0.8521, 0.8342, 0.5871], ["O", 0.9822, 0.5755, 0.8932], ["O", 0.6207, 0.7992, 0.5881], ["Ca", 0.3977, 0.4213, 0.6606], ["O", 0.2808, 0.2505, 0.5123], ["O", 0.2032, 0.6785, 0.7296], ["Ti", 0.0241, 0.7634, 0.7392], ["Ti", 0.102, 0.2679, 0.6779], ["O", 0.0958, 0.2925, 0.8245], ["Ca", 0.6847, 0.754, 0.9119], ["O", 0.4555, 0.4475, 0.4943], ["O", 0.7786, 0.7067, 0.6496], ["O", 0.7343, 0.5563, 0.945], ["O", 0.8276, 0.6952, 0.8424], ["O", 0.3701, 0.9909, 0.596], ["Ti", 0.7352, 0.7025, 0.5545], ["O", 0.6078, 0.0099, 0.6266], ["O", 0.3642, 0.6517, 0.8033], ["Ti", 0.5059, 0.6703, 0.5955], ["O", 0.9677, 0.9392, 0.4982], ["Ti", 0.9404, 0.6816, 0.6166], ["O", 0.7195, 0.0615, 0.9607], ["O", 0.8441, 0.9832, 0.6589], ["O", 0.2767, 0.7433, 0.8977], ["O", 0.4759, 0.1167, 0.8818], ["O", 0.5553, 0.2523, 0.6649], ["Ti", 0.7554, 0.4213, 0.7661], ["Ca", 0.1825, 0.587, 0.554], ["Ti", 0.597, 0.0228, 0.9193], ["O", 0.7243, 0.0324, 0.7354], ["O", 0.3671, 0.7309, 0.5684], ["O", 0.0562, 0.7934, 0.8861], ["O", 0.0221, 0.6166, 0.7817], ["Ca", 0.4735, 0.4609, 0.8017], ["O", 0.8367, 0.3471, 0.8168], ["Ca", 0.884, 0.3817, 0.5572], ["O", 0.6166, 0.6156, 0.4621], ["Ti", 0.6241, 0.6493, 0.6878], ["O", 0.4822, 0.6158, 0.7202], ["O", 0.0096, 0.6993, 0.6811], ["Ti", 0.2026, 0.5937, 0.7919], ["Ti", 0.5889, 0.9368, 0.7403], ["O", 0.0147, 0.2152, 0.9472], ["O", 0.5445, 0.8853, 0.9493], ["O", 0.9578, 0.1553, 0.6897], ["Ti", 0.3582, 0.7371, 0.7045], ["O", 0.0159, 0.2713, 0.6209], ["O", 0.2973, 0.6195, 0.6538], ["Ti", 0.147, 0.5805, 0.6711], ["O", 0.0599, 0.5528, 0.6188], ["O", 0.202, 0.0472, 0.9642], ["Ca", 0.8066, 0.4743, 0.8795], ["O", 0.1492, 0.0251, 0.8741], ["O", 0.3343, 0.4329, 0.5807], ["Ti", 0.4052, 0.6233, 0.906], ["O", 0.0416, 0.929, 0.7266], ["O", 0.2679, 0.1029, 0.793], ["O", 0.4239, 0.8408, 0.7511], ["O", 0.6234, 0.8085, 0.7904], ["O", 0.8726, 0.8738, 0.9837], ["O", 0.4616, 0.97, 0.5066], ["O", 0.3848, 0.2708, 0.732], ["Ti", 0.9641, 0.2725, 0.7837], ["O", 0.058, 0.7069, 0.969], ["O", 0.3764, 0.3859, 0.9877], ["O", 0.7309, 0.5832, 0.732]]}, "definitions": "The barrier for holes is the channel's valence edge less the insulator's, and that for electrons is the insulator's conduction edge less the channel's. By our own rule, the glass's valence edge passes over one filled level for every 20 anions, which in oxides usually puts it 0.2 to 0.7 eV under the highest, and with nitrogen can put it further. Its conduction edge passes over up to as many empty levels that are spread over fewer than ten atoms.", "run_times": ["r²SCAN and HSE06 on the channel's crystal in our DFT code (8 atoms): 26 s on 16 vCPUs (Intel Xeon).", "melt, quench and vibrations of the glass with PET-MAD, 6 runs (112 atoms): 832 to 1,968 s each on 4 vCPUs (AMD EPYC, Intel Xeon).", "r²SCAN relaxation of the glass in our DFT code, 6 runs (112 atoms): 443 to 1,408 s each on 16 vCPUs (Intel Xeon).", "levels of the glass in our DFT code, once with HSE06 and twice with dielectric-dependent PBE0, 6 runs (112 atoms): 625 to 1,072 s each on 16 vCPUs (Intel Xeon).", "melt and quench of the insulator on the channel with PET-MAD, 10 runs (216 atoms): 428 to 1,258 s each on 16 vCPUs (AMD EPYC, Intel Xeon).", "r²SCAN relaxation of the stack in our DFT code, 10 runs (216 atoms): 122 to 504 s each on 16 vCPUs (AMD EPYC, Intel Xeon)."]}